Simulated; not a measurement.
{"film": "NiAl", "face": "NiAl(110)", "precursor": "Ni(EtCp)2", "co_reactants": ["AlCl3", "H2"], "abbreviations": {"EtCpH": "1-ethylcyclopentadiene, C7H10", "EtCp": "ethylcyclopentadienyl, C7H9"}, "about": "A calculated cycle of thermal atomic layer deposition (ALD), in growth on one face of the film itself, so it says nothing of nucleation on another material. Its values are calculated, and use a measurement only where they say so. The precursor and the process may never have been tried, and volatility wasn't calculated. * marks an adsorbed species, (g) a gas and (s) a solid. Formulas show which atoms are joined, and no multiple bonds.", "caveat": "In rev-vdW-DF2's tests of this slab with Cl, CO and an adatom, a finer k-mesh than the energies' moved an energy of adsorption by up to 0.02 eV (1.2%), a wider cell (where the site was the same) by 0.01 eV (1.1%), and more held layers by 0.04 eV (2.9%), where the percentages are of those energies' mean size.", "series": ["Thermal ALD on NiAl(110) with AlCl3 and then H2, in which the metal's precursor changes", "Thermal ALD on NiAl(110) from Ni(EtCp)2, in which the co-reactant changes", "Thermal ALD from Ni(EtCp)2 and AlCl3 and then H2, in which the film or its face changes"], "conditions": "Ni(EtCp)2 at 10 Pa for 2 s, then AlCl3 at 100 Pa for 10 s, then H2 at 100 Pa for 10 s, each followed by 5 s in vacuum. Single AlCl3 units are in equilibrium with larger molecules, which are taken to land as such units with no barrier.", "method": {"slab": "The slab was cut from the crystal at rev-vdW-DF2's lattice (a = 2.881 Å), and is 6.2 Å thick, with its lowest 50% of atoms held and Al and Ni outermost. In rev-vdW-DF2 it had the lowest surface energy of 8 endings of 5 low-index faces that aren't polar, each in its smallest cell, at chemical potentials midway between those of the film's equilibria with its two neighbouring solids.", "dft": "Plane-wave PAW DFT in our DFT code. Each adsorbed fragment and each step was calculated alone on a slab about 11 to 14 Å wide. Learned potentials proposed poses and paths, and rev-vdW-DF2 gave the structures and the adsorbates' harmonic vibrations. r²SCAN+rVV10, optB88-vdW and RPBE are single points on those. optB88-vdW is close kin to rev-vdW-DF2, so their agreement shows little. RPBE has no dispersion, and can leave a molecule unbound on those structures, which acts as a false barrier to its landing, so its kinetics means little for bulky precursors.", "network": "The steps were listed by rule: the loss of each ligand, the scissions of small fragments, chosen transfers of H and of ligands, and the ways to volatile products. A step outside that list may be faster. A metal complex or silane that any of our cycles doses is taken only in the pose in which it lands, even where a step makes it on the face. Some have a form that is lower by 0.2 to about 2 eV, so such a step can be far too slow. A larger ligand breaks down only by the one or two routes that a rough search with the learned potential PET-MAD found easiest, and takes H in one order. That choice matters: for one Ru precursor, adding other cycles' carbon fragments cut the growth 7 to 600 times, and the precursor's own deposition thousands of times. The co-reactant by itself runs on all this cycle's steps, which depend on the precursor's ligands, so its own deposit, and whether growth counts as self-limited, can differ greatly between cycles on one face.", "rates": "Harmonic transition-state theory, on the adsorbates' own modes less a saddle's lowest, with those under 50 cm⁻¹ raised to that, and ideal gases with their full entropy. There's no tunnelling, and equivalent paths count once. Diffusion and a molecule's landing in its adsorbed state are assumed to have no barrier. An atom joins or leaves a solid, with no barrier, as a bare adatom. On a flat face a lone one usually lies well above the solid, so the last ligand may leave more easily at a real step or island. A metal atom can also do so with one of the face's O, as at a kink, and in a further run with one halogen. Either can give etching, which may or may not be real. Where DFT's layers of a compound film's own elements, or of Al or Zn, gather into islands, atoms also pass straight between those and the solids, which can speed etching as well as growth, though a step's values are a lone adatom's. Other atoms first have to leave theirs.", "simulation": "Our own mean-field rate equations, with 15 sites a nm² and nothing fitted to measurements, ran from the clean face for up to 100 cycles. Residues can go on building up for thousands, so even a growth that isn't marked as still changing may later fall, or stop. By-products never return, one with a metal, Si or B but no C or H leaves no faster than its vapour pressure in that functional allows (where it isn't also a reactant, and the calculated solids and 100 Pa of O2 can make it up; RPBE's is often many powers of ten above the others', and can give false etching), and the face keeps its structure. In a cycle, residues stay on top and block the face, and a solid that their chemical potentials favour is only noted. The precursor was also run by itself, on the steps that all its cycles on this face share, and once more with its metal's carbides, nitrides, oxides and phosphides free to grow and one atomic layer of the film within reach. Any carbon of its own can also become graphite, with no barrier, in a third such run, and in no other. In those three its own O, and its N except on a nitride, are crowded as its other fragments are. No other solid has a surface of its own, so the model can miss the growth of an oxide that ends a real window. The cycles ended sooner only where they repeated exactly, or were very slow to integrate. Any others are marked as still changing if their deposit varied by over 5% plus 0.005 atoms a nm² in the last 30, unless they swing. A swing's mean can depend on the time steps. The metal and each calculated compound of the film's two elements can grow, with no barrier to nucleation or to mixing, though a bare metal atom reaches a compound only through its pure solid, and one atomic layer of the earlier film can react in each cycle, or in the whole of a reactant's run by itself. Many windows rest on that depth. Bare foreign adatoms that are under 1e-20 a site name no solid, unless the face also holds islands of them, or bare carbon chains.", "crowding": "A fragment's binding weakens as in DFT's layers of it, or of one with the same two or more atoms other than H, and steeply beyond the densest, which a small cell can make too sharp for a large ligand. Any other, and NH3, is raised by the layer's spreading pressure times its van der Waals footprint, and if it's volatile by at most its binding. Any attraction in DFT's layers is left out, unless single atoms gather into islands. A gas with a calculated vapour pressure counts as volatile above 1e-4 Pa, a sharp switch that can itself start or stop the growth. Only this cycle's own layers lend their curves, so another cycle on this face may crowd the same fragment differently. A molecule that may lie on top of the layer takes almost no room, so one that evaporates slowly can pile up past a layer. A metal complex's saddle is raised as its reactants are, and any other by the mean of its two sides. There are no hydrogen bonds between unlike species, so NH3 and H2O are hindered too much. In 5678 of our rev-vdW-DF2 calculations of a fragment or a saddle in a layer of another, made after this rule was chosen, the mean rise was 0.52 eV, and 0.80 eV by this rule, whose mean error was 0.50 eV (77% of the rises' mean size). 40% of those layers were of O, CO, Cl or F, and 75% on pure metals. A full layer can jam, since a step's products need their whole size in it, which can give a false lack of growth. Growth can be very sensitive to those sizes: making one residue 7% smaller cut one cycle's a hundredfold, and giving fragments that differ only in H their own sizes, in place of one, moved some onsets by over 200 K, in several functionals alike. The model also assumes that H crowds only H, that bare metal atoms crowd only each other, that a co-reactant's own O, N, halogen, Si, B, Al or Zn species crowd only each other (but for O beside a halide or oxide precursor), and that all the rest crowd each other. In DFT's layers those groups do crowd each other. The assumption stands in for a real layer's defects and for reactions on top of it, so the groups' amounts can add up to more than a real face holds. One further run has a single group. Where a layer was calculated in two cells, and its lone fragment binds more strongly in the wider one than in the narrower, that gain is left out, as is any smaller repulsion."}, "checks_against_measurements": ["This model missed our pass mark against published processes (70% of each outcome right, and temperatures within 50 K, better than guessing their median and 75% in order). So did an earlier version, whose cases guided its changes. It ran at its own doses, on flat faces, and is fitted to no case, but wasn't built blind to any. Growth counted, self-limited or not, at any temperature that the paper tried, unless one foreign solid stayed favoured. The figures are rev-vdW-DF2's. Its new cases are too few for a pass. Of 6 processes that grew the metal, it grew it in 3, but all of those are just old cases with one more dose. In 6 that grew an oxide or a nitride, it grew no metal, but nothing else either. For 7 precursors, its temperatures of decomposition were a mean 219 K from the published ones (42% of the absolute temperature; +162 K with its sign), or 120 K (23%; +40 K) if their carbon can become graphite, against 85 K for guessing their median. Many of the published ones are only upper bounds, and one is disputed. On the old cases, which are no test of the changes, it grew the metal in 19 of the 24 that did (RPBE in 4, and rev-vdW-DF2 in 2 if every adsorbate crowds every other), and wrongly in 3 of the 11 that didn't. It was off by 78 K (16%; +58 K) in 18 lowest reported temperatures of growth, against 47 K for guessing, and by 267 K (50%; +255 K) in 8 of decomposition, or 126 K (24%; +37 K) with graphite, against 86 K. Temperatures outside 50 to 650 °C count as those ends, and without graphite 9 of the 15 precursors didn't decompose below 650 °C. Most of the processes that grew the metal burn the ligands of Ru, Rh or Ir, and none confirms the model's growth from a chloride, or of a silicide or an aluminide.", "Against the tabulated enthalpies of 26 whole reactions of 12 precursors (halides, carbonyls and RuO₄), for each molecule of precursor, the mean absolute error was 1.57 eV (47% of the mean size) in rev-vdW-DF2, 1.59 (47%) in r²SCAN+rVV10, 1.94 (57%) in optB88-vdW and 1.76 (52%) in RPBE. Every one was too far uphill in every method, so the methods' spread doesn't show this error. VASP repeated three of them in all but RPBE, and was a further 0.05 to 0.36 eV uphill (2% to 13% of the error). In rev-vdW-DF2, 93 differences between them of over 0.3 eV (5.1 on average) were 15% off, and 95% had the right sign. So rev-vdW-DF2 missed our pass mark (0.5 eV and 15%). For 3 that burn two precursors' ligands, the mean absolute error was 5.53 eV (8.9% of the mean size) in rev-vdW-DF2, 4.46 (7.1%) in r²SCAN+rVV10, 5.67 (9.1%) in optB88-vdW and 4.88 (7.8%) in RPBE. So rev-vdW-DF2 missed our pass mark (the same).", "Against 15 barriers of small molecules on Ru, Rh, Ir and NiAl, derived from measurements (three are those of functionals that match molecular beams, one of them RPBE), the mean absolute error was 0.41 eV (46% of the mean size) in rev-vdW-DF2, 0.50 (55%) in r²SCAN+rVV10, 0.35 (39%) in optB88-vdW and 0.16 (18%) in RPBE. On average rev-vdW-DF2 put the 7 from the gas 0.56 eV (77%) too low, the 5 splittings on the surface 0.29 eV (31%) too low and the 3 recombinations 0.28 eV (22%) too high. In rev-vdW-DF2, 29 differences between them of over 0.2 eV (0.87 on average) were 58% off, and 86% had the right sign. So rev-vdW-DF2 missed our pass mark (0.2 eV and 25%, with differences under 50% off and 85% right in sign). RPBE met it. Trends between faces are barely tested. No measured case had a halogen, a precursor or a large ligand, or was on Mo or a silicide.", "Against 9 binding energies of H, O and small molecules on Ru, Rh and Ir, derived from measurements, the mean absolute error was 0.33 eV (29% of the mean size) in rev-vdW-DF2, 0.49 (43%) in r²SCAN+rVV10, 0.33 (29%) in optB88-vdW and 0.29 (25%) in RPBE. In rev-vdW-DF2, all of them were too strong. RPBE's error is mostly that of NH₃ and two alkanes, which it binds too weakly or not at all. In rev-vdW-DF2, 7 differences between them of over 0.2 eV (0.61 on average) were 25% off, and 100% had the right sign. So rev-vdW-DF2 missed our pass mark (0.2 eV and 25%, with differences under 50% off and 85% right in sign). Trends between faces are barely tested. No measured case had a halogen, a precursor or a large ligand, or was on Mo or a compound."], "this_network": {"fragments": 70, "steps": {"with a saddle": 83, "with no saddle on their lowest proposed path": 5, "with an estimated top": 2, "dropped, since a fragment of theirs falls apart by itself": 1}, "layers": 11}, "how_steps_are_given": "Each functional's list is the reaction energy and the barrier (electronic, in eV), and log10 of the rate constant per second at 200, 300 and 400 °C. All are for the bare face, and count from reactants that lie apart, so crowding changes them. A rate is the constant times each reactant's coverage, and a landing's is for one site at its dose's pressure. The bonds and the prefactor are rev-vdW-DF2's, and the prefactor goes with the electronic barrier at 300 °C. The lists of fastest steps rank only scissions, chosen transfers and desorption, and not additions or most other reverse steps, which may be faster.", "cycle": {"simulation": "rev-vdW-DF2's at 350 °C", "outcome": "growth, off the film's composition, with solid C favoured; the deposit rises steeply with a longer dose of Ni(EtCp)2, to several layers", "its last cycle's balance for each Ni atom, to two figures, without traces but with side reactions, which an endless supply of gas can make huge": "Ni(EtCp)2(g) + 0.17 AlCl3(g) → 0.18 Ni3Al(s) + 0.45 Ni(s) + 2 cyclo[C(CHCH3)CHCHCHCH](g) + 0.72 H2(g) + 0.56 HCl(g)", "route": "One closed route along that cycle's net flows, for one unit of Ni3Al. Others run beside it, so its net reaction needn't be the balance. On balance this route takes up no H2.", "net": {"reaction": "3 Ni(EtCp)2(g) + AlCl3(g) → Ni3Al(s) + 6 cyclo[C(CHCH3)CHCHCHCH](g) + 3/2 H2(g) + 3 HCl(g)", "electronic energy, and free energy at 200, 300 and 400 °C with each gas at 1 bar, in eV": {"rev-vdW-DF2": [5.56, 0.17, -0.77, -1.72], "r²SCAN+rVV10": [7.64, 2.25, 1.31, 0.36], "optB88-vdW": [5.66, 0.27, -0.67, -1.62], "RPBE": [4.4, -0.99, -1.93, -2.88]}, "agreement": "The functionals disagree on the sign at 300 °C, where they differ by up to 3.24 eV, or 277% of its mean size.", "by_other_methods": {"about": "Enthalpy at 298 K, partly from measurement. The gases and the solid's free atoms are in each method, in Gaussians, with rev-vdW-DF2's vibrations. The atoms condense by their elements' measured enthalpies of sublimation (CRC Handbook, 2000), and a compound forms from its elements in rev-vdW-DF2. It has no spin–orbit coupling, whose lowering of a heavy atom would put deposition further downhill. No rate or simulation uses it. Against the tabulated enthalpies of 12 reductions of gaseous halides and oxides by H₂, the mean absolute error was 0.46 eV (20% of the mean size) in ωB97M-V, 0.55 (23%) in ωB97M(2) and 0.35 (15%) in CCSD(T). So ωB97M-V missed our pass mark (0.5 eV and 15%). On the 26 reactions by which the slabs' methods were checked, the mean absolute error was 0.72 eV (21% of the mean size) in ωB97M-V, 0.85 (25%) in ωB97M(2) and 0.32 (9.4%) in CCSD(T). On the 3 that burn ligands, the mean absolute error was 1.68 eV (2.7% of the mean size) in ωB97M-V, 1.68 (2.7%) in ωB97M(2) and 0.32 (2.1%) in CCSD(T) (on the 1 that gave a value). No scored case had Rh or Ir. The double hybrid ωB97M(2) can break down on Ni and Co complexes: it gives 4.0 eV for Ni(CO)4 → Ni + 4 CO, over twice CCSD(T)'s 1.9. No scored case had Co.", "enthalpy_at_25_°C_eV": {"ωB97M-V": 6.09, "ωB97M(2)": 8.83}}}, "doses": [{"dose": "Ni(EtCp)2", "sum": "3 Ni(EtCp)2(g) → 3 Ni(s) + 6 cyclo[C(CHCH3)CHCHCHCH](g) + 3 H2(g)", "steps": [{"step": "Ni(EtCp)2(g) → Ni(EtCp)2*", "times": "3", "rev-vdW-DF2": [-1.04, 0.0, 3.7, 3.7, 3.6], "r²SCAN+rVV10": [-1.03, 0.0, 3.7, 3.7, 3.6], "optB88-vdW": [-1.14, 0.0, 3.7, 3.7, 3.6], "RPBE": [0.18, 0.18, -4.7, -4.2, -3.8]}, {"step": "Ni(EtCp)2* → Ni(EtCp)* + (EtCp)*", "times": "3", "rev-vdW-DF2": [-1.71, 0.75, 5.7, 6.9, 7.8], "r²SCAN+rVV10": [-1.71, 0.88, 4.4, 5.8, 6.9], "optB88-vdW": [-1.54, 0.78, 5.4, 6.7, 7.6], "RPBE": [-0.74, 1.16, 1.4, 3.3, 4.7], "bonds_at_the_saddle": "Ni–C 2.02 Å", "log10_prefactor": 13.6}, {"step": "Ni(EtCp)* → Ni(cyclo[C(CHCH3)CHCHCHCH])* + H*", "times": "3", "rev-vdW-DF2": [0.62, 1.03, 3.7, 5.3, 6.5], "r²SCAN+rVV10": [0.63, 1.07, 3.3, 5.0, 6.2], "optB88-vdW": [0.64, 1.06, 3.3, 5.0, 6.2], "RPBE": [0.87, 1.18, 2.1, 3.9, 5.3], "bonds_at_the_saddle": "C–H 1.90 Å", "log10_prefactor": 14.4}, {"step": "Ni(cyclo[C(CHCH3)CHCHCHCH])* → Ni* + cyclo[C(CHCH3)CHCHCHCH]*", "times": "3", "note": "Its top is the highest of several saddles.", "rev-vdW-DF2": [1.04, 1.35, -1.0, 1.4, 3.2], "r²SCAN+rVV10": [1.09, 1.43, -1.9, 0.7, 2.6], "optB88-vdW": [1.11, 1.43, -1.8, 0.8, 2.6], "RPBE": [1.38, 1.69, -4.6, -1.5, 0.6], "bonds_at_the_saddle": "Ni–C 2.83 Å", "log10_prefactor": 13.3}, {"step": "(EtCp)* → cyclo[C(CHCH3)CHCHCHCH]* + H*", "times": "3", "rev-vdW-DF2": [0.2, 0.8, 5.9, 7.1, 8.0], "r²SCAN+rVV10": [0.15, 0.82, 5.8, 7.0, 7.9], "optB88-vdW": [0.2, 0.84, 5.5, 6.8, 7.7], "RPBE": [0.45, 0.95, 4.4, 5.9, 6.9], "bonds_at_the_saddle": "C–H 1.78 Å", "log10_prefactor": 14.2}, {"step": "cyclo[C(CHCH3)CHCHCHCH]* → cyclo[C(CHCH3)CHCHCHCH](g)", "times": "6", "rev-vdW-DF2": [1.34, 1.34, 4.6, 7.0, 8.7], "r²SCAN+rVV10": [1.61, 1.61, 1.7, 4.6, 6.7], "optB88-vdW": [1.26, 1.26, 5.5, 7.8, 9.3], "RPBE": [-0.28, 0.0, 13.0, 13.1, 13.1], "log10_prefactor": 18.8}, {"step": "2 H* → H2*", "times": "3", "note": "Its top is the highest of several saddles.", "rev-vdW-DF2": [0.57, 0.78, 5.4, 6.9, 7.9], "r²SCAN+rVV10": [0.86, 0.87, 4.4, 6.1, 7.3], "optB88-vdW": [0.44, 0.78, 5.5, 7.0, 8.0], "RPBE": [0.36, 0.74, 5.8, 7.3, 8.3], "bonds_at_the_saddle": "H–H 1.26 Å", "log10_prefactor": 13.8}, {"step": "H2* → H2(g)", "times": "3", "rev-vdW-DF2": [0.04, 0.04, 11.8, 11.7, 11.6], "r²SCAN+rVV10": [0.04, 0.04, 11.8, 11.7, 11.6], "optB88-vdW": [0.05, 0.05, 11.6, 11.6, 11.5], "RPBE": [-0.01, 0.0, 12.3, 12.1, 11.9], "log10_prefactor": 12.0}, {"step": "Ni* → Ni(s)", "times": "3", "reaction_energy_eV": {"rev-vdW-DF2": -0.96, "r²SCAN+rVV10": -1.2, "optB88-vdW": -0.92, "RPBE": -0.87}}]}, {"dose": "AlCl3", "sum": "3 Ni(s) + AlCl3(g) → Ni3Al(s) + 3 Cl*", "steps": [{"step": "AlCl3(g) → AlCl3*", "rev-vdW-DF2": [-1.69, 0.0, 4.0, 4.7, 4.8], "r²SCAN+rVV10": [-1.83, 0.0, 3.1, 4.2, 4.7], "optB88-vdW": [-1.73, 0.0, 3.8, 4.7, 4.8], "RPBE": [-0.78, 0.0, 4.8, 4.8, 4.8]}, {"step": "AlCl3* → AlCl2* + Cl*", "rev-vdW-DF2": [0.25, 0.35, 9.1, 9.7, 10.2], "r²SCAN+rVV10": [0.15, 0.31, 9.5, 10.1, 10.5], "optB88-vdW": [0.33, 0.4, 8.5, 9.3, 9.8], "RPBE": [0.35, 0.47, 7.9, 8.7, 9.3], "bonds_at_the_saddle": "Al–Cl 2.91 Å", "log10_prefactor": 12.8}, {"step": "AlCl2* → AlCl* + Cl*", "rev-vdW-DF2": [0.41, 0.45, 7.8, 8.6, 9.2], "r²SCAN+rVV10": [0.33, 0.43, 8.1, 8.8, 9.4], "optB88-vdW": [0.46, 0.48, 7.5, 8.4, 9.0], "RPBE": [0.5, 0.54, 6.9, 7.9, 8.6], "bonds_at_the_saddle": "Al–Cl 3.14 Å", "log10_prefactor": 12.6}, {"step": "AlCl* → Al* + Cl*", "rev-vdW-DF2": [1.08, 1.11, 0.6, 2.6, 4.1], "r²SCAN+rVV10": [1.2, 1.29, -1.3, 1.1, 2.7], "optB88-vdW": [1.1, 1.12, 0.4, 2.5, 4.0], "RPBE": [1.43, 1.47, -3.2, -0.5, 1.4], "bonds_at_the_saddle": "Al–Cl 3.38 Å", "log10_prefactor": 12.4}, {"step": "3 Ni(s) + Al* → Ni3Al(s)", "reaction_energy_eV": {"rev-vdW-DF2": -1.93, "r²SCAN+rVV10": -1.96, "optB88-vdW": -1.88, "RPBE": -2.0}}]}, {"dose": "H2", "sum": "3/2 H2(g) + 3 Cl* → 3 HCl(g)", "steps": [{"step": "H2(g) → H2*", "times": "3/2", "rev-vdW-DF2": [-0.04, 0.0, 5.8, 5.7, 5.7], "r²SCAN+rVV10": [-0.04, 0.0, 5.8, 5.7, 5.7], "optB88-vdW": [-0.05, 0.0, 5.8, 5.7, 5.7], "RPBE": [0.01, 0.01, 5.8, 5.7, 5.7]}, {"step": "H2* → 2 H*", "times": "3/2", "note": "Its top is the highest of several saddles.", "rev-vdW-DF2": [-0.57, 0.21, 8.8, 9.0, 9.2], "r²SCAN+rVV10": [-0.86, 0.01, 10.9, 10.8, 10.7], "optB88-vdW": [-0.44, 0.33, 7.5, 8.0, 8.3], "RPBE": [-0.36, 0.38, 6.9, 7.5, 7.9], "bonds_at_the_saddle": "H–H 1.26 Å", "log10_prefactor": 10.9}, {"step": "Cl* + H* → HCl*", "times": "3", "rev-vdW-DF2": [1.12, 1.27, 1.0, 3.3, 4.9], "r²SCAN+rVV10": [1.4, 1.53, -1.8, 1.0, 3.0], "optB88-vdW": [1.07, 1.26, 1.1, 3.4, 5.0], "RPBE": [0.75, 1.06, 3.2, 5.1, 6.5], "bonds_at_the_saddle": "Cl–H 1.49 Å", "log10_prefactor": 14.4}, {"step": "HCl* → HCl(g)", "times": "3", "rev-vdW-DF2": [0.23, 0.23, 11.6, 11.9, 12.1], "r²SCAN+rVV10": [0.24, 0.24, 11.6, 11.9, 12.1], "optB88-vdW": [0.27, 0.27, 11.2, 11.6, 11.9], "RPBE": [0.0, 0.0, 13.0, 13.1, 13.1], "log10_prefactor": 14.0}]}]}, "competing_reactions": {"fastest_steps_of_each_reactant_and_ligand": {"Ni(EtCp)2*": [{"step": "Ni(EtCp)2* → Ni(EtCp)2(g)", "rev-vdW-DF2": [1.04, 1.04, 8.6, 10.3, 11.5], "r²SCAN+rVV10": [1.03, 1.03, 8.7, 10.4, 11.6], "optB88-vdW": [1.14, 1.14, 7.5, 9.4, 10.7], "RPBE": [-0.18, 0.0, 13.0, 13.1, 13.1], "log10_prefactor": 19.4}, {"step": "Ni(EtCp)2* → Ni(EtCp)* + (EtCp)*", "values": "as above"}, {"step": "Ni(EtCp)2* → Ni(cyclo[C(CHCH3)CHCHCHCH])(EtCp)* + H*", "rev-vdW-DF2": [-0.38, 0.87, 4.8, 6.1, 7.0], "r²SCAN+rVV10": [-0.43, 1.11, 2.2, 4.0, 5.2], "optB88-vdW": [-0.17, 0.95, 3.9, 5.4, 6.4], "RPBE": [1.04, 1.22, 1.0, 3.0, 4.4], "bonds_at_the_saddle": "C–H 1.79 Å", "log10_prefactor": 13.7}], "AlCl3*": [{"step": "AlCl3* → AlCl2* + Cl*", "values": "as above"}, {"step": "AlCl3* → AlCl3(g)", "rev-vdW-DF2": [1.69, 1.69, -0.9, 2.0, 4.1], "r²SCAN+rVV10": [1.83, 1.83, -2.4, 0.8, 3.0], "optB88-vdW": [1.73, 1.73, -1.4, 1.6, 3.7], "RPBE": [0.78, 0.78, 8.7, 10.0, 10.8], "log10_prefactor": 16.9}], "H2*": [{"step": "H2* → H2(g)", "values": "as above"}, {"step": "H2* → 2 H*", "values": "as above"}], "(EtCp)*": [{"step": "(EtCp)* → cyclo[C(CHCH3)CHCHCHCH]* + H*", "values": "as above"}]}, "the_precursor_alone": {"about": "One dose and purge of the precursor on the clean face at 400 °C, in rev-vdW-DF2's simulation.", "gases_given_off_less_taken_up_per_nm2": {"cyclo[C(CHCH3)CHCHCHCH](g)": 50, "H2(g)": 26, "Ni(EtCp)2(g)": -25, "EtCpH(g)": 0.0077}, "left_on_each_nm2": {"Ni*": 1.7, "C2*": 0.15, "C*": 0.11, "CCCHCHCC*": 0.056}, "one_of_its_routes": "Ni(EtCp)2(g) → Ni(s) + 2 cyclo[C(CHCH3)CHCHCHCH](g) + H2(g)", "steps": [{"step": "Ni(EtCp)2(g) → Ni(EtCp)2*", "values": "as above"}, {"step": "Ni(EtCp)2* → Ni(EtCp)* + (EtCp)*", "values": "as above"}, {"step": "Ni(EtCp)* → Ni(cyclo[C(CHCH3)CHCHCHCH])* + H*", "values": "as above"}, {"step": "Ni(cyclo[C(CHCH3)CHCHCHCH])* → Ni* + cyclo[C(CHCH3)CHCHCHCH]*", "values": "as above"}, {"step": "(EtCp)* → cyclo[C(CHCH3)CHCHCHCH]* + H*", "values": "as above"}, {"step": "cyclo[C(CHCH3)CHCHCHCH]* → cyclo[C(CHCH3)CHCHCHCH](g)", "times": "2", "values": "as above"}, {"step": "2 H* → H2*", "values": "as above"}, {"step": "H2* → H2(g)", "values": "as above"}, {"step": "Ni* → Ni(s)", "values": "as above"}]}, "by_thermodynamics": {"about": "Each reactant's most favourable overall reaction by itself or with the film, whatever its rate, among the calculated solids and this network's gases, by rev-vdW-DF2's free energy at 300 °C.", "Ni(EtCp)2": {"reaction": "3/2 NiAl(s) + Ni(EtCp)2(g) → 1/2 Ni5Al3(s) + 19/2 C(s) + 9/2 CH4(g)", "electronic energy, and free energy at 200, 300 and 400 °C with each gas at 1 bar, in eV": {"rev-vdW-DF2": [-6.07, -8.1, -8.47, -8.82], "r²SCAN+rVV10": [-5.8, -7.83, -8.2, -8.55], "optB88-vdW": [-6.22, -8.25, -8.62, -8.97], "RPBE": [-5.11, -7.14, -7.51, -7.86]}, "agreement": "The functionals agree on the sign at 300 °C, where they differ by up to 1.11 eV, or 14% of its mean size."}, "AlCl3": {"reaction": "AlCl3(g) → 1/2 [AlCl3]2(g)", "electronic energy, and free energy at 200, 300 and 400 °C with each gas at 1 bar, in eV": {"rev-vdW-DF2": [-0.63, -0.22, -0.14, -0.06], "r²SCAN+rVV10": [-0.72, -0.3, -0.23, -0.15], "optB88-vdW": [-0.65, -0.24, -0.16, -0.08], "RPBE": [-0.46, -0.05, 0.03, 0.11]}, "agreement": "The functionals disagree on the sign at 300 °C, where they differ by up to 0.26 eV, or 186% of its mean size."}, "H2": "none"}, "decomposition_in_the_gas": {"method": "Single points in Gaussian bases in our DFT code, on PBE0-D3(BJ) structures, for the single steps that a search with the learned potential OrbMol-v2 found likeliest. Saddles have transition-state theory's rates, and bonds that break without one a ceiling, from rejoining at every collision. The rates are for 10 Pa of the vapour in 100 Pa of N2, and are forward ones alone, so less is lost where the products rejoin. Surfaces, chains and routes of several steps aren't counted, and can be far faster. Against 5 measured rates of silanes' and aluminium alkyls' eliminations at high pressure, the rates were off by a mean factor of 18.1 in ωB97M-V, 19.8 in PBE0-D3(BJ) and 86.0 in r²SCAN-D4. As free-energy barriers, in ωB97M-V, 8 differences between them of over 0.2 eV (0.68 on average) were 29% off, and 100% had the right sign. So ωB97M-V missed our pass mark (tenfold, with differences under 50% off and 85% right in sign). No transition metal's rate was checked, nor the slowing at low pressure. These rates aren't in the simulation.", "Ni(EtCp)2": {"fastest_at_400_°C": "Ni(EtCp)2 → NiH(EtCp) + cyclo[C(CHCH3)CHCHCHCH]", "log10 of a ceiling on the calculated channels' forward rate per second at 200, 300 and 400 °C": {"ωB97M-V": [-12.8, -8.1, -4.6], "PBE0-D3(BJ)": [-11.4, -7.0, -3.7], "r²SCAN-D4": [-8.5, -4.0, -0.8], "ωB97M(2)": [-11.2, -6.0, -2.4]}}, "AlCl3": {"fastest_at_400_°C": "AlCl3 → AlCl2 + Cl", "log10 of a ceiling on the calculated channels' forward rate per second at 200, 300 and 400 °C": {"ωB97M-V": [-40.4, -30.4, -24.0], "PBE0-D3(BJ)": [-38.6, -28.8, -22.6], "r²SCAN-D4": [-38.8, -29.1, -22.9], "ωB97M(2)": [-39.3, -29.6, -23.4], "CCSD(T)": [-39.3, -29.6, -23.4]}, "notes_on_the_results": {"doubts": ["The splitting of Al2Cl6 isn't counted as decomposition. In ωB97M-V, 0.134% of the formula units in 10 Pa are single AlCl3 at 100 °C, and 99.8% at 400 °C. The total lacks their reactions with each other, and the oligomers' own channels."]}}, "H2": {"fastest_at_400_°C": "H2 → 2 H", "log10 of a ceiling on the calculated channels' forward rate per second at 200, 300 and 400 °C": {"ωB97M-V": [-39.8, -31.6, -25.8], "PBE0-D3(BJ)": [-38.0, -30.1, -24.5], "r²SCAN-D4": [-39.4, -31.3, -25.6], "ωB97M(2)": [-39.8, -31.6, -25.8], "CCSD(T)": [-40.2, -31.9, -26.1]}}}}, "simulated_growth": {"about": "Simulated every 25 °C. Growth is the metal's atoms a nm² in the last cycle, and counts from 0.15. It's unlimited, as in chemical vapour deposition, if it's over 30 or if a dose of the precursor by itself still deposits over a quarter as much after 200 to 1,900 s of it, on the shared steps, which lack any traps or routes that this cycle's add. That deposit may then still be changing, by tenfold or more. What one reactant deposits otherwise is named at about that share, and etching is a net loss of the metal. Such rates assume an endless supply of gas. Self-limited growth needn't be saturated, since the cycle may clear the residues that stop a reactant by itself. A window is where growth is self-limited, the metal's share of the deposit is within 9 at.% of the film's, the precursor doesn't go on depositing with its residues, and no foreign solid is named. One is named only if it's favoured at the end of every dose (in unlimited growth, of the precursor's), among the elements and the incomplete set of compounds, nearly all binary, that were calculated. The face also has to hold over one atom a nm² of each of its foreign elements, even if only in whole ligands, so a solid may be favoured within a window too. Of several, the one that gains most for each of its atoms is named, though another may be more stable. Wherever growth passed those tests as self-limited, up to five cycles were also run with the precursor's dose 100 times as long, and likewise with that of any co-reactant with Al or Zn. The precursor's part of a deposit is its metal, and that co-reactant's is all the rest. Unless that part was then under 4.5 atoms a nm², or under 7.5 times the usual growth, whole runs followed with the dose 10 and 100 times as long, and one that swings gives its mean. A rise from one length to the next is steep if each usual dose's length adds over 0.15 atoms a nm², and over a quarter of the usual growth. Growth doesn't count as self-limited where that part passes 45 atoms a nm² (80 for the precursor on a metal, with a co-reactant of Si or B, or with one of Al or Zn where the precursor alone deposits under 0.15) with or after a steep rise, even if it then levels off. Where the hundredfold dose gave under 45, but over 13.5 and over 22.5 times the usual growth, a dose 1,000 times as long was run too, which counts only if its own rise is steep. All those runs start from the clean face, which a longer dose can poison sooner, so a rise can be missed. The amounts are given up to 400 °C, and not for the further runs. All four functionals put every checked deposition from a halide, a carbonyl or RuO4 too far uphill, by about half of its enthalpy's mean size, so a lack of growth, or etching, may be false even where they agree.", "doubt": "Any metal from the precursor by itself grows at this compound face's rates, though it would soon cover the face, so such growth may be false. The precursor's carbon has no sink in the model's main runs, so any that stays shuts the face, and limits the growth by assumption. A lack of deposition by the precursor alone, or a window's upper end, is therefore no sign that it's stable. In the other limit, if its carbon can also become graphite with no barrier, which may be too easy, the precursor alone first goes on depositing at 225 °C in rev-vdW-DF2. Only bare C atoms and chains become graphite, so any other fragments can jam the face, and delay that by over 100 K. Growth counts as self-limited at 375 °C in rev-vdW-DF2, though it's unlimited at a lower temperature. Only thresholds tell the two apart, so it may still rise in step with the dose.", "rev-vdW-DF2": {"outcomes": {"50 °C": "no growth of NiAl", "75 to 100 °C": "no growth of NiAl, with solid C favoured", "125 to 175 °C": "no growth of NiAl", "200 to 250 °C": "unlimited growth, off the film's composition, with solid C favoured", "275 to 300 °C": "growth, off the film's composition; the deposit rises steeply with a longer dose of Ni(EtCp)2, to several layers", "325 to 350 °C": "growth, off the film's composition, with solid C favoured; the deposit rises steeply with a longer dose of Ni(EtCp)2, to several layers", "375 °C": "self-limited growth, off the film's composition", "400 to 650 °C": "growth, off the film's composition; the deposit rises steeply with a longer dose of Ni(EtCp)2, to several layers; the precursor by itself deposits more if its residues can form Ni3C (which is unstable to its elements at 300 °C, and so stands for an impure film)"}, "°C": [100, 150, 200, 250, 300, 350, 400], "Ni in a cycle": [0, 0, 0.25, 1.8, 4.7, 16, 22], "Al in a cycle": [0, 0, 0.13, 1.0, 1.6, 2.9, 2.8], "Ni from the precursor alone, with no sink for its carbon": [0, 0, 0.068, 0.86, 0.36, 0.23, 0.13], "the same if its residues can form solids": [0, 0, 0.068, 0.86, 0.36, 1.4, 13], "Ni from the precursor alone, if its residues can form solids, and its carbon graphite, with no barrier": [0, 0, 0.068, 1.1, 1.1, 7.3, 21], "atoms a nm² in a cycle with longer doses of Ni(EtCp)2": {"275 °C": {"times as long": [1, 10, 100], "Ni": [2.4, 15, 120], "Al": [1.2, 2.7, 2.8]}, "300 °C": {"times as long": [1, 10, 100], "Ni": [4.7, 37, 210], "Al": [1.6, 2.9, 2.9]}, "325 °C": {"times as long": [1, 10, 100], "Ni": [9.6, 61, 200], "Al": [2.9, 2.9, 2.9]}, "350 °C": {"times as long": [1, 10, 100], "Ni": [16, 64, 160], "Al": [2.9, 2.9, 2.9]}, "375 °C": {"times as long": [1, 10, 100], "Ni": [20, 58, 170], "Al": [2.9, 2.9, 2.9]}, "400 °C": {"times as long": [1, 10, 100], "Ni": [22, 73, 210], "Al": [2.8, 2.8, 2.9]}}, "C left in broken ligands by its first dose": [0.25, 0.44, 0.8, 0.52, 0.2, 0.77, 0.74], "at_175_°C_where_the_cycles_give_no_growth": {"left_on_each_nm2": {"Ni(EtCp)*": 2.3, "Cl*": 1.5, "AlCl2*": 0.36, "AlCl3*": 0.33}, "most_limiting_step": "Ni(cyclo[C(CHCH3)CHCHCHCH])* → Ni* + cyclo[C(CHCH3)CHCHCHCH]*, in the dose and purge of AlCl3. Its barrier on the bare face is 1.35 eV. Made ten times faster both ways, it raises the growth a few cycles later from 0.03 to 0.18, the most of 12 tried that pile up no residue. Over the last 20 of 200 more cycles the mean growth is 0.18 with that haste, and 0.03 without. It makes a bare adatom, which real growth may not need."}}, "r²SCAN+rVV10": {"outcomes": {"50 °C": "no growth of NiAl, with solid C favoured", "75 to 250 °C": "no growth of NiAl", "275 to 300 °C": "self-limited growth", "325 °C": "self-limited growth, with solid C favoured", "350 to 375 °C": "self-limited growth, off the film's composition, with solid C favoured", "400 to 500 °C": "self-limited growth, off the film's composition", "525 to 550 °C": "self-limited growth, off the film's composition; the precursor by itself deposits more if its residues can form Ni3C (which is unstable to its elements at 300 °C, and so stands for an impure film)", "575 to 600 °C": "self-limited growth, off the film's composition; a dose converts or removes nearly all of the main solid within reach, so the amounts may depend on that assumed depth; the precursor by itself deposits more if its residues can form Ni3C (which is unstable to its elements at 300 °C, and so stands for an impure film)", "625 to 650 °C": "self-limited growth, off the film's composition; the precursor by itself deposits more if its residues can form Ni3C (which is unstable to its elements at 300 °C, and so stands for an impure film)"}, "°C": [100, 150, 200, 250, 300, 350, 400], "Ni in a cycle": [0, 0, 0.017, 0.15, 0.2, 0.58, 1.4], "Al in a cycle": [0, 0, 0.016, 0.15, 0.2, 0.34, 0.47], "Ni from the precursor alone, with no sink for its carbon": [0, 0, 0, 0.026, 0.0096, 0.023, 0.023], "Ni from the precursor alone, if its residues can form solids, and its carbon graphite, with no barrier": [0, 0, 0, 0.028, 0.025, 0.23, 1.1], "atoms a nm² in a cycle with longer doses of Ni(EtCp)2": {"350 °C": {"times as long": [1, 10, 100], "Ni": [0.58, 1.8, 4.7], "Al": [0.34, 0.65, 1.6]}}, "still_changing_in_the_last_cycle": "250 to 275 °C", "earlier_cycles_that_did_grow_where_the_last_doesn't,_if_ten_or_more": {"250 °C": 99}, "C left in broken ligands by its first dose": [4.5, 4.2, 3.8, 3.1, 3.4, 3.9, 2.5], "at_250_°C_where_the_cycles_give_no_growth": {"left_on_each_nm2": {"Cl*": 3.7, "CCHCHCHC*": 1.6, "Ni(EtCp)*": 0.085}, "most_limiting_step": "Ni(EtCp)2* → Ni(EtCp)* + (EtCp)*, in the dose and purge of Ni(EtCp)2. Its barrier on the bare face is 0.88 eV. Made ten times faster both ways, it raises the growth a few cycles later from 0.14 to 0.36, the most of 13 tried that pile up no residue. Over the last 20 of 200 more cycles the mean growth is 0.25 with that haste, and 0.092 without."}}, "optB88-vdW": {"outcomes": {"50 to 75 °C": "no growth of NiAl", "100 to 125 °C": "no growth of NiAl, with solid C favoured", "150 to 200 °C": "no growth of NiAl", "225 to 300 °C": "unlimited growth, off the film's composition, with solid C favoured", "325 °C": "unlimited growth, off the film's composition, with solid C favoured; the precursor by itself deposits more if its residues can form Ni3C (which is unstable to its elements at 300 °C, and so stands for an impure film)", "350 to 375 °C": "growth, off the film's composition; the deposit rises steeply with a longer dose of Ni(EtCp)2, to several layers; the precursor by itself deposits more if its residues can form Ni3C (which is unstable to its elements at 300 °C, and so stands for an impure film)", "400 °C": "unlimited growth, off the film's composition, with solid C favoured; the precursor by itself deposits more if its residues can form Ni3C (which is unstable to its elements at 300 °C, and so stands for an impure film)", "425 to 650 °C": "unlimited growth, off the film's composition; the precursor by itself deposits more if its residues can form Ni3C (which is unstable to its elements at 300 °C, and so stands for an impure film)"}, "°C": [100, 150, 200, 250, 300, 350, 400], "Ni in a cycle": [0, 0, 0.049, 1.6, 3.2, 14, 47], "Al in a cycle": [0, 0, 0.019, 0.48, 1.1, 2.8, 2.7], "Ni from the precursor alone, with no sink for its carbon": [0, 0, 0.015, 0.49, 2.9, 1.2, 4.0], "the same if its residues can form solids": [0, 0, 0.015, 0.49, 3.0, 6.4, 38], "Ni from the precursor alone, if its residues can form solids, and its carbon graphite, with no barrier": [0, 0, 0.015, 0.49, 3.0, 7.4, 37], "atoms a nm² in a cycle with longer doses of Ni(EtCp)2": {"350 °C": {"times as long": [1, 10, 100], "Ni": [14, 130, 640], "Al": [2.8, 2.9, 2.9]}, "375 °C": {"times as long": [1, 10, 100], "Ni": [29, 250, 930], "Al": [2.8, 2.8, 2.9]}}, "still_changing_in_the_last_cycle": "200 °C", "C left in broken ligands by its first dose": [0.025, 0.15, 0.71, 1.3, 0.01, 0.053, 0.19], "at_200_°C_where_the_cycles_give_no_growth": {"left_on_each_nm2": {"Ni(EtCp)*": 2.3, "Cl*": 0.45, "AlCl3*": 0.19, "AlCl2*": 0.15}, "most_limiting_step": "Ni(cyclo[C(CHCH3)CHCHCHCH])* → Ni* + cyclo[C(CHCH3)CHCHCHCH]*, in the dose and purge of AlCl3. Its barrier on the bare face is 1.43 eV. Made ten times faster both ways, it raises the growth a few cycles later from 0.049 to 0.3, the most of 10 tried that pile up no residue. Over the last 20 of 200 more cycles the mean growth is 0.3 with that haste, and 0.049 without. It makes a bare adatom, which real growth may not need."}}, "RPBE": {"outcomes": {"50 to 475 °C": "no growth of NiAl", "500 to 575 °C": "etching", "600 to 650 °C": "etching; a dose converts or removes nearly all of the main solid within reach, so the amounts may depend on that assumed depth"}, "°C": [100, 150, 200, 250, 300, 350, 400], "Ni in a cycle": [0, 0, 0, 0, 0, 0, -0.0075], "Al in a cycle": [0, 0, 0, 0, 0, -0.013, -0.0086], "Ni from the precursor alone, with no sink for its carbon": [0, 0, 0, 0, 0, 0, 0], "Ni from the precursor alone, if its residues can form solids, and its carbon graphite, with no barrier": [0, 0, 0, 0, 0, 0, 0], "still_changing_in_the_last_cycle": "350 and 400 to 425 °C", "where_the_film_loses_almost_only_Al,_which_can't_last": "325 and 375 °C", "C left in broken ligands by its first dose": [0, 0, 0, 0, 0, 0, 0], "at_400_°C_where_the_cycles_give_no_growth": {"left_on_each_nm2": {"Ni*": 1.2}}}, "rev-vdW-DF2, if every adsorbate crowds every other": {"50 °C": "no growth of NiAl", "75 to 125 °C": "no growth of NiAl, with solid C favoured", "150 to 200 °C": "no growth of NiAl", "225 to 275 °C": "unlimited growth, off the film's composition, with solid C favoured", "300 to 350 °C": "growth, off the film's composition, with solid C favoured; the deposit rises steeply with a longer dose of Ni(EtCp)2, to several layers", "375 to 575 °C": "growth, off the film's composition; the deposit rises steeply with a longer dose of Ni(EtCp)2, to several layers; the precursor by itself deposits more if its residues can form Ni3C (which is unstable to its elements at 300 °C, and so stands for an impure film)", "600 to 650 °C": "unlimited growth, off the film's composition; the precursor by itself deposits more if its residues can form Ni3C (which is unstable to its elements at 300 °C, and so stands for an impure film)"}, "rev-vdW-DF2, if a metal atom can join or leave the film with one halogen, as at a kink": {"50 °C": "no growth of NiAl", "75 to 100 °C": "no growth of NiAl, with solid C favoured", "125 to 175 °C": "no growth of NiAl", "200 to 250 °C": "unlimited growth, off the film's composition, with solid C favoured", "275 to 300 °C": "growth, off the film's composition; the deposit rises steeply with a longer dose of Ni(EtCp)2, to several layers", "325 to 350 °C": "growth, off the film's composition, with solid C favoured; the deposit rises steeply with a longer dose of Ni(EtCp)2, to several layers", "375 °C": "self-limited growth, off the film's composition", "400 to 650 °C": "growth, off the film's composition; the deposit rises steeply with a longer dose of Ni(EtCp)2, to several layers; the precursor by itself deposits more if its residues can form Ni3C (which is unstable to its elements at 300 °C, and so stands for an impure film)"}}, "one_simulated_cycle": {"about": "Cycle 38 of rev-vdW-DF2's simulation at 350 °C, on each nm². Only the largest amounts are given.", "doses": [{"dose": "Ni(EtCp)2", "gases_given_off_less_taken_up": {"cyclo[C(CHCH3)CHCHCHCH](g)": 31, "H2(g)": 16, "Ni(EtCp)2(g)": -16, "EtCpH(g)": 0.0062}, "left_after_its_purge": {"Ni*": 1.3, "cyclo[C(CC)CCHCHCH]*": 0.18, "CCCHCHCC*": 0.097, "CCHCHCHC*": 0.067}, "change_in_solids": {"Ni(s)": 16}}, {"dose": "AlCl3", "gases_given_off_less_taken_up": {"AlCl3(g)": -2.7, "HCl(g)": 0.087, "[AlCl3]2(g)": -0.08}, "left_after_its_purge": {"Cl*": 8.5, "Ni*": 1.3, "cyclo[C(CC)CCHCHCH]*": 0.18, "CCCHCHCC*": 0.12, "C2*": 0.06}, "change_in_solids": {"Ni(s)": -8.6, "Ni3Al(s)": 2.9}}, {"dose": "H2", "gases_given_off_less_taken_up": {"HCl(g)": 8.5, "H2(g)": -4.6, "C2H2(g)": 0.062, "CH4(g)": 0.04, "cyclo[C(CHCH3)CHCHCHCH](g)": 0.04, "C2H4(g)": 0.037, "CH3CCH(g)": 0.018}, "left_after_its_purge": {"Ni*": 1.3, "CCHCHCHC*": 0.096, "cyclo[C(CC)CCHCHCH]*": 0.096, "CCCHCHCC*": 0.074}, "change_in_solids": {}}]}, "simulated_window_up_to_400_°C": {"rev-vdW-DF2": "none", "r²SCAN+rVV10": "275 to 300 °C", "optB88-vdW": "none", "RPBE": "none", "agreement": "The functionals disagree on whether there is one.", "rev-vdW-DF2, if every adsorbate crowds every other": "none", "rev-vdW-DF2, if a metal atom can join or leave the film with one halogen, as at a kink": "none", "what the precursor's own deposition leaves of each window if its carbon can also become graphite with no barrier": {"r²SCAN+rVV10": "275 to 300 °C"}, "self-limited growth, without the window's other conditions": {"rev-vdW-DF2": "375 °C", "r²SCAN+rVV10": "275 to 400 °C", "optB88-vdW": "none", "RPBE": "none"}}}